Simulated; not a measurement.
{"formula": "Pr3MoO7", "space_group": "P2_12_12_1", "property": "Bader charges", "method": {"name": "r²SCAN+U (U = 2.7 eV on Mo), with Bader's analysis of the density", "program": "our DFT code", "known_error": "In our tests on ten compounds of lanthanides with 4f in the core, our DFT code's charge on the lanthanide was 0.03 to 0.08 e higher than VASP's, and no other element's differed by more."}, "notes": ["Sites are numbered by element in the order of the structure's list, and are given only where an element's atoms differ by 0.05 e or more.", "A Bader charge is not an oxidation state: in a salt it's usually smaller, and in an alloy it also counts how the atoms share the space.", "Our own script averages the atoms' charges, and gives any maximum of the density on a bond between two like atoms of a non-metal or metalloid to those atoms.", "The remaining notes are on the crystal's structure and ground state.", "Pr is calculated as trivalent, with its 4f electrons held in the core, so their moment and levels are left out. Its PAW file is pslibrary's, regenerated with an added f projector that was set by agreement with VASP.", "Pr's filled 4f level can really lie above the anions' bands, and narrow the gap greatly.", "The gap in r²SCAN+U may be too narrow, but a U on Mo or W can also open a gap in a crystal that is really a metal.", "r²SCAN+U can choose the wrong magnetic order, or give one to a crystal that really has none.", "A U can give moments to a compound with one d electron that really has none, as it does the metal SrVO₃, and VO₂, whose ions really pair."], "values": {"mean_charges_e": {"Pr": 2.22, "Mo": 2.64, "O": -1.33}, "charges_of_unlike_sites_e": {"O1": -1.43, "O2": -1.43, "O3": -1.27, "O4": -1.21, "O5": -1.29, "O6": -1.3, "O7": -1.36}, "mean_basin_volumes_Å3": {"Pr": 17.2, "Mo": 9.5, "O": 14.3}}, "structure": {"cell": {"a": 7.682, "b": 7.649, "c": 10.978}, "sites": [["Pr", "4a", 0.0403, 0.0126, 0.2454], ["Pr", "4a", 0.1926, 0.2541, 0.5209], ["Pr", "4a", 0.2061, 0.2454, 0.9657], ["Mo", "4a", 0.0042, 0.5004, 0.7496], ["O", "4a", 0.0068, 0.7648, 0.3826], ["O", "4a", 0.038, 0.7488, 0.118], ["O", "4a", 0.082, 0.2556, 0.7438], ["O", "4a", 0.1252, 0.5544, 0.6088], ["O", "4a", 0.1759, 0.9642, 0.6284], ["O", "4a", 0.1877, 0.5344, 0.8721], ["O", "4a", 0.2086, 0.9604, 0.8719]], "relaxed_in": "r²SCAN+U (U = 2.7 eV on Mo)", "starting_structure": "a measured one from the Crystallography Open Database"}, "ground_state": {"method": "r²SCAN+U", "program": "our DFT code", "energy_above_hull_meV_per_atom": 0, "magnetic_order_without_4f_moments": "antiferromagnetic"}, "run_times": {"this_property": ["Our DFT code, r²SCAN+U single point with Bader charges (44 atoms, 72 k-points, spin-polarised): 4.7 min on 16 vCPUs (AMD EPYC)."]}}